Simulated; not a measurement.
{"formula": "YRh5", "space_group": "P6/mmm", "property": "surface energy and work function", "of": {"face": "(0 0 0 1)", "terminations": ["3 Rh, with YRh2 at 2.14 Å beneath it as cut", "YRh2, with 3 Rh at 2.15 Å beneath it as cut"]}, "method": {"name": "r²SCAN on a slab", "program": "dft", "known_error": "In our r²SCAN tests, work functions were 0.2 eV too low on average and up to 0.7 (37 faces of 16 crystals), and five elements' mean surface energies within 21% of measurement; compounds' are untested."}, "notes": ["The surface stress is rough: in our test on one face of a metal, it went from 0.8 to 1.9 N/m with the mesh and the thickness.", "The cut breaks 25.8 Rh–Rh (2.62 Å) and 25.8 Y–Rh (3.36 Å) bonds per nm², for the two new faces together.", "The slab's two sides differ, so its energy and stress are their means, and any pair of numbers is in the order of the terminations.", "The slab is bare and stoichiometric. A learned potential (PET-OMat) chose its cut and starting positions, from which r²SCAN relaxed it, with its middle held. A reconstruction may have been missed, and no other thickness was tried."], "values": {"mean_surface_energy_J_per_m2": 2.11, "work_function_eV": [5.05, 4.21], "mean_tensile_surface_stress_averaged_over_directions_N_per_m": 1.9, "outer_atoms_move_out_from_slab_middle_A": [{"Rh": -0.07}, {"Y": -0.5, "Rh": 0.04}]}, "structure": {"cell": {"a": 5.182, "c": 4.29}, "sites": [["Y", "1a", 0, 0, 0], ["Rh", "2c", "1/3", "2/3", 0], ["Rh", "3g", 0.5, 0, 0.5]], "relaxed_in": "r²SCAN", "starting_structure": "a measured one from the Crystallography Open Database", "slab": {"atoms": 24, "thickness_A": 17.2, "surface_cell": {"a": 5.18, "b": 5.18, "gamma": 120.0}}}, "ground_state": {"method": "r²SCAN", "program": "dft", "energy_above_hull_meV_per_atom": 79, "magnetic_order": "none"}, "run_times": {"this_property": ["The learned potential PET-OMat, first guess at the structure, which DFT may not use (6 atoms): 11 s on 4 vCPUs (AMD EPYC).", "The learned potential PET-OMat, screening and relaxations of candidate slabs, 4 runs (at most 112 atoms): from 63 s (1 face) to 5.4 min (12 faces) on 16 vCPUs (AMD EPYC), summing to 8.7 min.", "r²SCAN relaxation in a fixed cell, 2 runs (cell with vacuum, 5 steps): 45 s (18 atoms, 63 k-points) and 51 s (24 atoms, 49 k-points) on 4 vCPUs (Intel Xeon 6975P-C).", "r²SCAN relaxation in a fixed cell, 3 runs (cell with vacuum): from 1.8 min (30 atoms, 49 k-points, 5 steps) to 6.0 min (60 atoms, 24 k-points, 9 steps) on 16 vCPUs (AMD EPYC), summing to 11 min.", "r²SCAN single point, 6 runs: from 9 s (6 atoms, 1,936 k-points) to 7.5 min (30 atoms, 121 k-points, cell with vacuum) on 4 vCPUs, summing to 11 min.", "r²SCAN single point, 3 runs: from 38 s (12 atoms, 1,134 k-points) to 4.5 min (60 atoms, 54 k-points, cell with vacuum) on 16 vCPUs, summing to 7.3 min.", "Together these used 8.1 vCPU-hours.", "These runs were for 5 cuts of its faces together."]}}